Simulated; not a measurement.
{"material": "amorphous Ge₃₁As₂₈Se₄₁", "nominal_atomic_percent": {"As": 28.0, "Ge": 31.0, "Se": 41.0}, "how_its_cells_were_made": "A learned potential (a NEP) cooled 6 melts of about 100 atoms (starting temperature 1200 K) at 0.7 K/ps, under 0.3 GPa, and another, PET-MAD, annealed them. VASP, in r²SCAN+rVV10 without spin, then relaxed each glass's atoms and volume at 0 K. The melts were cooled under a load, which was chosen to bring six trial glasses near their measured densities. So fast a quench leaves more disorder than a real glass has, and the composition may really crystallise or unmix.", "cell": "Number 3 of 6. One cell's values scatter about the glass's.", "atoms_in_the_cell": {"As": 28, "Ge": 31, "Se": 41}, "structure": {"method": "A learned potential's quench, last relaxed in r²SCAN+rVV10 by our DFT code.", "cubic_cell_side_angstrom": 14.139, "positions_angstrom": {"As": [[4.29, 9.88, 11.33], [7.14, 7.4, 6.52], [13.7, 13.14, 2.53], [10.63, 3.62, 9.75], [6.19, 0.7, 7.63], [11.82, 13.99, 12.4], [1.26, 11.75, 3.67], [1.9, 8.99, 11.44], [12.22, 10.34, 0.3], [6.78, 3.19, 0.5], [9.07, 0.76, 10.82], [6.27, 12.74, 9.05], [0.12, 13.38, 12.53], [7.06, 5.48, 1.64], [10.82, 6.13, 5.76], [9.41, 7.21, 4.09], [4.52, 9.38, 13.75], [4.56, 5.82, 1.45], [8.86, 11.03, 12.4], [5.12, 1.0, 12.11], [2.13, 8.68, 13.93], [11.91, 10.54, 4.34], [9.18, 6.69, 7.74], [4.33, 3.71, 0.17], [0.4, 12.27, 5.99], [11.51, 1.91, 8.15], [13.13, 8.62, 3.4], [9.72, 13.44, 1.64]], "Ge": [[3.73, 2.52, 2.23], [4.72, 10.09, 5.54], [12.22, 13.14, 10.12], [0.19, 1.11, 1.48], [14.04, 11.97, 0.42], [13.16, 7.27, 5.51], [12.89, 2.38, 5.92], [9.6, 0.35, 8.43], [7.43, 11.05, 3.25], [10.79, 11.21, 2.16], [7.77, 12.87, 11.09], [1.23, 10.0, 6.6], [4.37, 13.55, 10.33], [7.08, 2.15, 11.15], [11.3, 11.56, 12.51], [2.7, 6.81, 10.61], [10.83, 1.02, 3.05], [2.23, 5.17, 7.39], [12.95, 6.24, 13.95], [11.37, 3.98, 4.54], [9.93, 9.36, 5.2], [1.27, 1.41, 4.84], [2.75, 13.67, 3.95], [8.09, 9.96, 8.92], [6.88, 2.78, 8.84], [13.32, 5.52, 10.95], [5.88, 5.29, 6.47], [5.18, 7.07, 13.55], [11.32, 7.16, 2.58], [2.49, 12.72, 7.3], [4.3, 3.49, 4.5]], "Se": [[13.44, 0.74, 8.98], [3.24, 12.02, 11.73], [8.82, 9.07, 11.09], [11.79, 0.32, 5.08], [12.13, 5.29, 8.86], [2.59, 10.65, 8.45], [10.57, 12.35, 8.61], [0.41, 5.4, 5.62], [2.53, 9.05, 4.88], [2.03, 10.95, 0.63], [6.63, 3.54, 5.04], [5.25, 10.21, 3.1], [7.56, 13.35, 2.64], [8.24, 0.3, 6.5], [1.18, 1.17, 13.5], [8.92, 3.69, 7.9], [1.37, 2.88, 2.76], [8.85, 9.81, 1.82], [12.26, 4.19, 12.54], [7.67, 3.96, 12.55], [6.47, 13.43, 13.05], [2.72, 0.38, 8.88], [3.02, 7.35, 8.31], [5.2, 4.43, 8.58], [4.82, 6.02, 11.46], [10.2, 8.92, 7.61], [6.74, 7.84, 8.83], [12.16, 2.0, 1.28], [9.45, 2.92, 3.49], [4.15, 0.19, 2.1], [4.3, 12.74, 5.67], [12.51, 5.1, 2.74], [12.94, 10.94, 10.78], [13.56, 8.68, 7.4], [3.17, 2.25, 6.13], [13.19, 7.68, 11.85], [3.84, 5.8, 5.3], [7.52, 6.97, 13.95], [8.23, 10.97, 5.49], [1.43, 4.79, 10.76], [10.72, 7.25, 0.33]]}}, "density": {"method": "The volume that VASP's r²SCAN+rVV10 gave after the learned potential's quench.", "known_error": "It was about 4% under the measured density in 32 chalcogenide glasses and films.", "g_per_cm3": 4.46}, "thermal_conductivity": {"method": "Calculated by the harmonic theory of Allen and Feldman, in r²SCAN+rVV10 without spin, by our plane-wave PAW DFT code. That relaxed the cell's atoms again at its volume, to 0.003 eV/Å, and found its force constants by perturbation theory, at 300 eV and Γ. They were interpolated to 4×4×4 wavevectors, with the long-ranged forces of the Born charges. A mode's diffusivity sums its couplings to the others by the heat flux, and we gave that sum's delta function a Gaussian's standard deviation of 0.44 meV, which is four spacings of the lower half of the modes. The modes have Bose–Einstein statistics, and the structure is frozen at every temperature. Anharmonicity, the long free paths of sound waves, any electrons' heat and a film's interfaces are left out.", "known_error": "It usually reads low, and it failed its check on changes. For about 35 chalcogenide glasses and films at room temperature, it gave a median of about 0.75 of the measured value, and 0.6 to 1.15 for eight in ten. Most bulk selenides read about 0.7, as did Ge₂Sb₂Te₅, the best-measured film, while one laboratory's films and two Te-rich glasses mostly read high. It followed the changes among bulk Ge–Ga–Se glasses, but among like tellurides it did worse than assuming none. Other temperatures are unchecked, and many such glasses soften or crystallise below 600 K.", "at_300_k_w_per_m_k": 0.163, "along_x_y_and_z_at_300_k_w_per_m_k": [0.17, 0.177, 0.142], "by_temperature_w_per_m_k": {"100 K": 0.143, "150 K": 0.154, "200 K": 0.159, "250 K": 0.162, "300 K": 0.163, "400 K": 0.164, "500 K": 0.165, "600 K": 0.166}}, "dielectric_response": {"method": "Perturbation theory in r²SCAN+rVV10 by our DFT code, on one shifted k-point, with the ions' part from the harmonic modes at Γ. One soft mode can dominate that part in a cell.", "known_error": "These weren't checked against measurements, and defect levels in a quenched cell's gap can inflate them. In 99 chalcogenide cells the electronic constant was a median 6% above that of a method in VASP, and the static one 9%.", "electronic_dielectric_constant": 8.72, "static_dielectric_constant": 13.4, "mean_born_charges_e": {"As": 0.06, "Ge": 1.97, "Se": -1.53}}, "run_times": ["r²SCAN+rVV10 relaxation, perturbation theory with a field and Allen–Feldman sums in our DFT code (100 atoms): 938 s on 16 vCPUs (AMD EPYC)."]}